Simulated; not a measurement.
{"formula": "MgIn2TiO6", "space_group": "R3", "property": "piezoelectric response", "method": {"name": "r²SCAN, from the Berry phases and stresses of strained cells, the Born charges and the vibrations at Γ, at 0 K", "program": "dft", "known_error": "In our tests of r²SCAN on three crystals like wurtzite, d₃₃ was 2 to 20% from the measured one, and a soft crystal's coefficients, or those whose electrons' and atoms' parts largely cancel, can be much further off."}, "notes": ["The coefficients are the independent ones of one domain, in Voigt's notation, with x along a and y in the plane of a and b. e is for a held strain, and d for a free crystal. Both change sign in the inverted crystal.", "The remaining notes are on the crystal's structure and ground state.", "In a wide-gap oxide of Ti, V, Nb, Ta, Mo or W, the gap in r²SCAN is typically 0 to 15% below the measured edge of absorption, by our tests."], "caution": "Some of these results are doubtful; see the notes after them.", "values": {"largest_longitudinal_e_C_per_m2": 1.8, "largest_longitudinal_d_pC_per_N": 8.4, "largest_shear_d_pC_per_N": 14.7, "size_of_hydrostatic_d_pC_per_N": 7.9, "largest_longitudinal_g_mV_m_per_N": 50.2, "largest_thickness_coupling_k2_percent": 8.2, "largest_shear_thickness_coupling_k2_percent": 7.7, "largest_clamped_film_e31f_C_per_m2": 1.07, "largest_harvesting_figure_GPa": 7.3, "e_C_per_m2": {"e11": -0.5, "e14": 0.36, "e15": -0.76, "e22": -0.22, "e31": -0.78, "e33": -1.8}, "d_pC_per_N": {"d11": -3.5, "d14": 6.7, "d15": -11.5, "d22": -2.5, "d31": -0.1, "d33": -7.8}, "elastic_constants_GPa": {"C11": 305, "C12": 143, "C13": 95.3, "C33": 230, "C44": 70.6, "C14": 14.5, "C15": 2.3}}, "structure": {"cell": {"a": 5.292, "c": 14.084}, "sites": [["Mg", "3a", 0, 0, 0], ["In", "3a", 0, 0, 0.2188], ["In", "3a", 0, 0, 0.7144], ["Ti", "3a", 0, 0, 0.502], ["O", "9b", 0.0045, 0.3776, 0.772], ["O", "9b", 0.0237, 0.7215, 0.6011]], "relaxed_in": "r²SCAN", "starting_structure": "a calculated one from the Alexandria database"}, "ground_state": {"method": "r²SCAN", "program": "dft", "energy_above_hull_meV_per_atom": 54, "magnetic_order": "none"}, "notes_on_the_results": {"notes": ["The longitudinal e is largest in size along c, at −1.80 C/m². Of that, −0.04 comes from the electrons with the atoms held, and −1.76 from the atoms' shifts, to which the vibration at 215 cm⁻¹ (44% In, 35% O, 11% Mg and 10% Ti, by kinetic energy) gives −1.34.", "A plate's most nearly longitudinal thickness vibration has a coupling k² of up to 8.2%, with the plate's normal along c. Along it, the static permittivity with the cell held is 18.0, and the stiffness against stretching is 230 GPa. A shear thickness vibration's k² is up to 7.7%, with the normal along (x, y, z) = (0.27, 0.96, 0.00). Its motion is along (x, y, z) = (−0.43, 0.17, 0.88), with an e of 0.89 C/m² in size and a stiffness at zero field of 65.0 GPa. The static permittivity along that normal is 16.6.", "In a film that its substrate holds in the plane, the transverse coefficient e₃₁,f, which is the charge on its faces for a stretch in the plane, is up to 1.07 C/m² in size, with the film's normal along (x, y, z) = (−0.70, −0.70, 0.12). With that normal, e₃₁,f is +1.07 C/m² for a stretch along (x, y, z) = (0.68, −0.60, 0.42), against +0.07 for one across that. Of the +1.07, +0.27 comes from the electrons with the atoms held, and +0.80 from the atoms' shifts, to which the vibration at 407 cm⁻¹ (79% O, by kinetic energy) gives +0.59. The harvesting figure e₃₁,f²/ε is up to 7.3 GPa, with the normal along (x, y, z) = (−0.70, −0.70, 0.11), where the film's relative permittivity is 17.7.", "In size, the largest longitudinal d is 8.4 pC/N, along (x, y, z) = (−0.23, 0.70, 0.67). The largest voltage coefficient g of a plate with electrodes on its faces, which is d over the free crystal's permittivity, both along its normal, is 50.2 mV m/N, along (x, y, z) = (−0.24, 0.74, 0.63). The largest shear coefficient of any cut is 14.7 pC/N in size, with the field along (x, y, z) = (0.91, 0.37, 0.17), and the shear in a plane that contains the field. The hydrostatic coefficient, which is the polarisation that an equal pressure on all sides gives, is 7.9 pC/N in size. For a field along the polar axis, in whichever sense gives the larger result, the least of the three principal strain coefficients is 0.1 pC/N. That is no further from zero than its error of 0.8 pC/N, so its sign isn't settled."]}, "run_times": {"this_property": ["r²SCAN DFPT Γ-point phonons, permittivity and Born charges with their ground state (10 atoms, 98 k-points, further k-points of its own for the field's response): 13 s on 16 vCPUs (Intel Xeon).", "r²SCAN single point with Berry-phase polarisation, 5 runs (10 atoms, 5×5×5 k-mesh): 10 to 20 s each on 4 vCPUs (Intel Xeon), summing to 87 s.", "Together these used 9.3 vCPU-minutes."]}}